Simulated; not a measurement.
{"material": "amorphous Si₀.₆Ba₀.₄O₁.₆ on GaN", "family": "amorphous insulators on GaN and silicon carbide", "design": {"channel": "GaN", "host": "Si", "guest": "Ba", "share": 0.4, "nitrogen": 0}, "what": "one periodic stack of amorphous Si₀.₆Ba₀.₄O₁.₆ and GaN(0001), with two interfaces", "formula": "Ba17Ga120H18N120O78Si26", "method": "Quenched from the melt with the learned potential PET-MAD, and partly relaxed in r²SCAN with the channel's inner planes held. The barriers use this stack's line-up, HSE06 edges for the channel, and dielectric-dependent PBE0 edges for the vibrating glass. The channel is two mirrored halves, whose backs are capped with hydrogen and face each other across a gap.", "check_against_measurements": {"summary": "Barriers for holes were compared with 18 photoemission values from three groups, mostly of simple oxides on GaN. A change of insulator within one group's values was 0.63 eV off, against 1.03 eV for predicting no change, but among the metal oxides alone it was hardly better than predicting no change. Barriers for electrons failed the same check (1.6 eV off, no better than no change), and oxynitrides, the interface's own dipole and the other properties are unchecked.", "properties": {"barrier for holes": {"bar": "missed, with an error in a change of 0.63 eV, where 0.5 was allowed and predicting no change gives 1.03", "least_change_taken_as_resolved": "0.65 eV"}}, "failed": {"barrier for electrons": "an error in a change of 1.63 eV, against a bar of 0.50 and 1.60 for predicting no change"}}, "known_limit": "Against 12 measured cases on GaN and SiC, ten of this method's conduction edges were within about 0.8 eV, as often high as low. MgO's was about 3 eV too low, and that of an oxide of Al and Ti 1.5 eV too high. So a change in the barrier for electrons between insulators was no better than predicting none.", "caveats": ["By our own rule, a cell is partly crystallised if its cations' strongest Bragg peak is over half a perfect crystal's. Glassy ones have 0.15 to 0.4 of it, and some lie between.", "The hybrid's gaps of these glasses can miss those of real films by about 2 eV either way. Silica's is 9.9 eV against a measured 8.9 (Afanas'ev and Stesmans, 2000), and MgO's barriers on GaN are 2.3 eV for holes and 0.1 for electrons, against a measured 1.2 and 2.8 (Supardan and colleagues, 2019)."], "against_photoemission": "This very pair wasn't compared. In the check's SiO₂ on GaN, the barrier for holes is within 0.1 eV of the median of 2 series of measurements (whose values span 1.2 eV). This design may miss by another amount.", "quench_ps": 13.8, "partly_crystallised": false, "strongest_bragg_peak_of_the_cations": 0.174, "barriers_ev": {"electrons": 2.469, "holes": 1.681}, "r2scan_gap_at_one_k_point_ev": 1.723, "largest_force_left_ev_angstrom": 0.14, "structure_from_learned_potential": {"lattice_angstrom": [[9.567, 5.524, 0.0], [-9.567, 5.524, 0.0], [0.0, 0.0, 49.45]], "sites_fractional": [["Ga", 0.0051, 0.504, 0.5679], ["Ga", 0.165, 0.8341, 0.5587], ["Ga", 0.9995, 0.0047, 0.5677], ["Ga", 0.1829, 0.3453, 0.5701], ["Ga", 0.3374, 0.6696, 0.5693], ["Ga", 0.3265, 0.1623, 0.5674], ["Ga", 0.5113, 0.5012, 0.5661], ["Ga", 0.6721, 0.8365, 0.5681], ["Ga", 0.4998, 0.9962, 0.5667], ["Ga", 0.6577, 0.3254, 0.5657], ["Ga", 0.8289, 0.6637, 0.5699], ["Ga", 0.8379, 0.1813, 0.5693], ["N", 0.1685, 0.6682, 0.5537], ["N", 0.3344, 0.0002, 0.553], ["N", 0.1653, 0.1682, 0.5551], ["N", 0.3455, 0.5086, 0.5543], ["N", 0.5053, 0.8348, 0.5548], ["N", 0.4929, 0.3269, 0.5535], ["N", 0.6729, 0.673, 0.5535], ["N", 0.8345, 0.0099, 0.5558], ["N", 0.6659, 0.1649, 0.5541], ["N", 0.8304, 0.4971, 0.5562], ["N", 0.998, 0.8358, 0.5539], ["N", 0.0106, 0.3394, 0.5555], ["Ga", 0.1672, 0.6644, 0.5141], ["Ga", 0.3356, 0.0022, 0.5136], ["Ga", 0.1663, 0.1673, 0.5155], ["Ga", 0.3347, 0.5009, 0.5153], ["Ga", 0.5008, 0.8327, 0.5154], ["Ga", 0.4987, 0.3328, 0.5143], ["Ga", 0.6675, 0.6679, 0.5148], ["Ga", 0.8329, 0.0016, 0.5157], ["Ga", 0.6673, 0.1662, 0.5148], ["Ga", 0.8333, 0.5004, 0.5157], ["Ga", 0.9971, 0.8336, 0.5142], ["Ga", 0.0019, 0.3334, 0.5158], ["N", 0.0, 0.5, 0.5019], ["N", 0.1667, 0.8333, 0.5019], ["N", 0.0, 0.0, 0.5019], ["N", 0.1667, 0.3333, 0.5019], ["N", 0.3333, 0.6667, 0.5019], ["N", 0.3333, 0.1667, 0.5019], ["N", 0.5, 0.5, 0.5019], ["N", 0.6667, 0.8333, 0.5019], ["N", 0.5, 0.0, 0.5019], ["N", 0.6667, 0.3333, 0.5019], ["N", 0.8333, 0.6667, 0.5019], ["N", 0.8333, 0.1667, 0.5019], ["Ga", 0.0, 0.5, 0.4624], ["Ga", 0.1667, 0.8333, 0.4624], ["Ga", 0.0, 0.0, 0.4624], ["Ga", 0.1667, 0.3333, 0.4624], ["Ga", 0.3333, 0.6667, 0.4624], ["Ga", 0.3333, 0.1667, 0.4624], ["Ga", 0.5, 0.5, 0.4624], ["Ga", 0.6667, 0.8333, 0.4624], ["Ga", 0.5, 0.0, 0.4624], ["Ga", 0.6667, 0.3333, 0.4624], ["Ga", 0.8333, 0.6667, 0.4624], ["Ga", 0.8333, 0.1667, 0.4624], ["N", 0.1667, 0.6667, 0.4494], ["N", 0.3333, 1.0, 0.4494], ["N", 0.1667, 0.1667, 0.4494], ["N", 0.3333, 0.5, 0.4494], ["N", 0.5, 0.8333, 0.4494], ["N", 0.5, 0.3333, 0.4494], ["N", 0.6667, 0.6667, 0.4494], ["N", 0.8333, 1.0, 0.4494], ["N", 0.6667, 0.1667, 0.4494], ["N", 0.8333, 0.5, 0.4494], ["N", 0.0, 0.8333, 0.4494], ["N", 1.0, 0.3333, 0.4494], ["Ga", 0.1667, 0.6667, 0.4098], ["Ga", 0.3333, 1.0, 0.4098], ["Ga", 0.1667, 0.1667, 0.4098], ["Ga", 0.3333, 0.5, 0.4098], ["Ga", 0.5, 0.8333, 0.4098], ["Ga", 0.5, 0.3333, 0.4098], ["Ga", 0.6667, 0.6667, 0.4098], ["Ga", 0.8333, 1.0, 0.4098], ["Ga", 0.6667, 0.1667, 0.4098], ["Ga", 0.8333, 0.5, 0.4098], ["Ga", 0.0, 0.8333, 0.4098], ["Ga", 1.0, 0.3333, 0.4098], ["N", 0.0, 0.5, 0.3969], ["N", 0.1667, 0.8333, 0.3969], ["N", 0.0, 0.0, 0.3969], ["N", 0.1667, 0.3333, 0.3969], ["N", 0.3333, 0.6667, 0.3969], ["N", 0.3333, 0.1667, 0.3969], ["N", 0.5, 0.5, 0.3969], ["N", 0.6667, 0.8333, 0.3969], ["N", 0.5, 0.0, 0.3969], ["N", 0.6667, 0.3333, 0.3969], ["N", 0.8333, 0.6667, 0.3969], ["N", 0.8333, 0.1667, 0.3969], ["Ga", 0.0, 0.5, 0.3573], ["Ga", 0.1667, 0.8333, 0.3573], ["Ga", 0.0, 0.0, 0.3573], ["Ga", 0.1667, 0.3333, 0.3573], ["Ga", 0.3333, 0.6667, 0.3573], ["Ga", 0.3333, 0.1667, 0.3573], ["Ga", 0.5, 0.5, 0.3573], ["Ga", 0.6667, 0.8333, 0.3573], ["Ga", 0.5, 0.0, 0.3573], ["Ga", 0.6667, 0.3333, 0.3573], ["Ga", 0.8333, 0.6667, 0.3573], ["Ga", 0.8333, 0.1667, 0.3573], ["N", 0.1667, 0.6667, 0.3444], ["N", 0.3333, 1.0, 0.3444], ["N", 0.1667, 0.1667, 0.3444], ["N", 0.3333, 0.5, 0.3444], ["N", 0.5, 0.8333, 0.3444], ["N", 0.5, 0.3333, 0.3444], ["N", 0.6667, 0.6667, 0.3444], ["N", 0.8333, 1.0, 0.3444], ["N", 0.6667, 0.1667, 0.3444], ["N", 0.8333, 0.5, 0.3444], ["N", 0.0, 0.8333, 0.3444], ["N", 1.0, 0.3333, 0.3444], ["H", 0.3333, 1.0, 0.3237], ["H", 0.1667, 0.1667, 0.3237], ["H", 0.3333, 0.5, 0.3237], ["H", 0.5, 0.8333, 0.3237], ["H", 0.6667, 0.6667, 0.3237], ["H", 0.6667, 0.1667, 0.3237], ["H", 0.8333, 0.5, 0.3237], ["H", 0.0, 0.8333, 0.3237], ["H", 1.0, 0.3333, 0.3237], ["Ga", 0.0012, 0.4961, 0.0006], ["Ga", 0.1651, 0.8309, 0.0008], ["Ga", 0.9744, 0.9805, 0.0006], ["Ga", 0.1634, 0.3277, 0.001], ["Ga", 0.3314, 0.6635, 0.9975], ["Ga", 0.3332, 0.164, 0.9999], ["Ga", 0.4938, 0.4947, 0.0006], ["Ga", 0.6859, 0.8375, 0.001], ["Ga", 0.4963, 0.993, 0.9988], ["Ga", 0.6679, 0.326, 0.002], ["Ga", 0.8293, 0.6557, 0.9983], ["Ga", 0.835, 0.168, 0.0032], ["N", 0.1679, 0.665, 0.0129], ["N", 0.3339, 0.9984, 0.013], ["N", 0.1569, 0.1532, 0.0111], ["N", 0.3292, 0.4981, 0.0128], ["N", 0.5058, 0.8283, 0.0106], ["N", 0.5008, 0.3312, 0.0132], ["N", 0.6645, 0.6593, 0.0123], ["N", 0.8314, 0.005, 0.0169], ["N", 0.6606, 0.1564, 0.0134], ["N", 0.8343, 0.4955, 0.0137], ["N", 0.9947, 0.824, 0.0122], ["N", 0.0015, 0.3328, 0.0152], ["Ga", 0.1671, 0.666, 0.0522], ["Ga", 0.334, 0.0002, 0.0524], ["Ga", 0.165, 0.1645, 0.0517], ["Ga", 0.3326, 0.5006, 0.0523], ["Ga", 0.5009, 0.8326, 0.0514], ["Ga", 0.5003, 0.3333, 0.0526], ["Ga", 0.6667, 0.6654, 0.0522], ["Ga", 0.8334, 0.0008, 0.0546], ["Ga", 0.6654, 0.1646, 0.0528], ["Ga", 0.8342, 0.5001, 0.0526], ["Ga", 0.9993, 0.8317, 0.0522], ["Ga", 0.0005, 0.3338, 0.0535], ["N", 0.0, 0.5, 0.0655], ["N", 0.1667, 0.8333, 0.0655], ["N", 0.0, 0.0, 0.0655], ["N", 0.1667, 0.3333, 0.0655], ["N", 0.3333, 0.6667, 0.0655], ["N", 0.3333, 0.1667, 0.0655], ["N", 0.5, 0.5, 0.0655], ["N", 0.6667, 0.8333, 0.0655], ["N", 0.5, 0.0, 0.0655], ["N", 0.6667, 0.3333, 0.0655], ["N", 0.8333, 0.6667, 0.0655], ["N", 0.8333, 0.1667, 0.0655], ["Ga", 0.0, 0.5, 0.105], ["Ga", 0.1667, 0.8333, 0.105], ["Ga", 0.0, 0.0, 0.105], ["Ga", 0.1667, 0.3333, 0.105], ["Ga", 0.3333, 0.6667, 0.105], ["Ga", 0.3333, 0.1667, 0.105], ["Ga", 0.5, 0.5, 0.105], ["Ga", 0.6667, 0.8333, 0.105], ["Ga", 0.5, 0.0, 0.105], ["Ga", 0.6667, 0.3333, 0.105], ["Ga", 0.8333, 0.6667, 0.105], ["Ga", 0.8333, 0.1667, 0.105], ["N", 0.1667, 0.6667, 0.118], ["N", 0.3333, 1.0, 0.118], ["N", 0.1667, 0.1667, 0.118], ["N", 0.3333, 0.5, 0.118], ["N", 0.5, 0.8333, 0.118], ["N", 0.5, 0.3333, 0.118], ["N", 0.6667, 0.6667, 0.118], ["N", 0.8333, 1.0, 0.118], ["N", 0.6667, 0.1667, 0.118], ["N", 0.8333, 0.5, 0.118], ["N", 0.0, 0.8333, 0.118], ["N", 1.0, 0.3333, 0.118], ["Ga", 0.1667, 0.6667, 0.1576], ["Ga", 0.3333, 1.0, 0.1576], ["Ga", 0.1667, 0.1667, 0.1576], ["Ga", 0.3333, 0.5, 0.1576], ["Ga", 0.5, 0.8333, 0.1576], ["Ga", 0.5, 0.3333, 0.1576], ["Ga", 0.6667, 0.6667, 0.1576], ["Ga", 0.8333, 1.0, 0.1576], ["Ga", 0.6667, 0.1667, 0.1576], ["Ga", 0.8333, 0.5, 0.1576], ["Ga", 0.0, 0.8333, 0.1576], ["Ga", 1.0, 0.3333, 0.1576], ["N", 0.0, 0.5, 0.1705], ["N", 0.1667, 0.8333, 0.1705], ["N", 0.0, 0.0, 0.1705], ["N", 0.1667, 0.3333, 0.1705], ["N", 0.3333, 0.6667, 0.1705], ["N", 0.3333, 0.1667, 0.1705], ["N", 0.5, 0.5, 0.1705], ["N", 0.6667, 0.8333, 0.1705], ["N", 0.5, 0.0, 0.1705], ["N", 0.6667, 0.3333, 0.1705], ["N", 0.8333, 0.6667, 0.1705], ["N", 0.8333, 0.1667, 0.1705], ["Ga", 0.0, 0.5, 0.2101], ["Ga", 0.1667, 0.8333, 0.2101], ["Ga", 0.0, 0.0, 0.2101], ["Ga", 0.1667, 0.3333, 0.2101], ["Ga", 0.3333, 0.6667, 0.2101], ["Ga", 0.3333, 0.1667, 0.2101], ["Ga", 0.5, 0.5, 0.2101], ["Ga", 0.6667, 0.8333, 0.2101], ["Ga", 0.5, 0.0, 0.2101], ["Ga", 0.6667, 0.3333, 0.2101], ["Ga", 0.8333, 0.6667, 0.2101], ["Ga", 0.8333, 0.1667, 0.2101], ["N", 0.1667, 0.6667, 0.223], ["N", 0.3333, 1.0, 0.223], ["N", 0.1667, 0.1667, 0.223], ["N", 0.3333, 0.5, 0.223], ["N", 0.5, 0.8333, 0.223], ["N", 0.5, 0.3333, 0.223], ["N", 0.6667, 0.6667, 0.223], ["N", 0.8333, 1.0, 0.223], ["N", 0.6667, 0.1667, 0.223], ["N", 0.8333, 0.5, 0.223], ["N", 0.0, 0.8333, 0.223], ["N", 1.0, 0.3333, 0.223], ["H", 0.3333, 1.0, 0.2437], ["H", 0.1667, 0.1667, 0.2437], ["H", 0.3333, 0.5, 0.2437], ["H", 0.5, 0.8333, 0.2437], ["H", 0.6667, 0.6667, 0.2437], ["H", 0.6667, 0.1667, 0.2437], ["H", 0.8333, 0.5, 0.2437], ["H", 0.0, 0.8333, 0.2437], ["H", 1.0, 0.3333, 0.2437], ["Si", 0.1368, 0.2761, 0.8506], ["Ba", 0.2676, 0.4889, 0.9081], ["O", 0.0199, 0.7492, 0.665], ["O", 0.0176, 0.5179, 0.6047], ["O", 0.8862, 0.7272, 0.6046], ["O", 0.7085, 0.2465, 0.7001], ["Si", 0.6044, 0.5277, 0.8054], ["O", 0.8283, 0.8755, 0.9731], ["O", 0.9832, 0.9302, 0.8538], ["O", 0.0547, 0.6077, 0.8351], ["O", 0.7719, 0.6387, 0.6902], ["O", 0.4615, 0.4831, 0.9636], ["Si", 0.9059, 0.984, 0.8316], ["Si", 0.0008, 0.324, 0.9536], ["Si", 0.1944, 0.8064, 0.8906], ["O", 0.2789, 0.9115, 0.8671], ["O", 0.1448, 0.3274, 0.9639], ["O", 0.8209, 0.4422, 0.9187], ["Ba", 0.1897, 0.9058, 0.819], ["Ba", 0.5951, 0.6362, 0.7302], ["O", 0.8726, 0.9056, 0.9041], ["Ba", 0.2347, 0.3974, 0.7817], ["O", 0.759, 0.6632, 0.7995], ["Si", 0.6406, 0.5685, 0.8691], ["O", 0.9489, 0.9329, 0.8032], ["O", 0.7283, 0.8512, 0.7688], ["Si", 0.8521, 0.8427, 0.6165], ["Si", 0.0361, 0.7313, 0.7577], ["Ba", 0.5225, 0.2893, 0.6887], ["O", 0.4537, 0.1114, 0.6486], ["Si", 0.2345, 0.2011, 0.7237], ["O", 0.7459, 0.9391, 0.8326], ["Ba", 0.478, 0.6115, 0.6321], ["O", 0.3342, 0.6851, 0.6048], ["O", 0.1403, 0.6369, 0.8849], ["O", 0.5593, 0.867, 0.7113], ["O", 0.9941, 0.403, 0.7986], ["O", 0.1584, 0.2253, 0.8795], ["O", 0.6634, 0.2097, 0.8878], ["Si", 0.4511, 0.7597, 0.686], ["O", 0.4582, 0.62, 0.6858], ["O", 0.3056, 0.0995, 0.7254], ["O", 0.8879, 0.4253, 0.869], ["O", 0.6256, 0.5178, 0.5975], ["Ba", 0.7427, 0.1237, 0.7383], ["O", 0.5904, 0.3771, 0.7975], ["O", 0.8915, 0.1069, 0.6977], ["O", 0.3235, 0.6931, 0.96], ["O", 0.8429, 0.8379, 0.6496], ["O", 0.4076, 0.7108, 0.7527], ["Ba", 0.2335, 0.7913, 0.6351], ["Ba", 0.78, 0.2103, 0.8289], ["O", 0.8708, 0.1771, 0.9666], ["Ba", 0.9342, 0.5072, 0.6908], ["O", 0.4777, 0.0001, 0.6035], ["O", 0.43, 0.9616, 0.7418], ["Ba", 0.5131, 0.7921, 0.8007], ["Si", 0.4311, 0.3436, 0.9459], ["Si", 0.9277, 0.8397, 0.882], ["O", 0.2934, 0.8345, 0.9178], ["O", 0.2611, 0.3101, 0.8303], ["Si", 0.0516, 0.5217, 0.8614], ["Si", 0.8965, 0.7735, 0.6754], ["O", 0.9784, 0.9959, 0.6057], ["Ba", 0.6831, 0.7019, 0.9333], ["O", 0.3377, 0.312, 0.9196], ["Si", 0.4532, 0.12, 0.6167], ["O", 0.8279, 0.2405, 0.6044], ["Ba", 0.7141, 0.094, 0.6597], ["Ba", 0.3937, 0.2112, 0.8683], ["O", 0.1848, 0.8402, 0.964], ["Si", 0.3254, 0.0186, 0.7507], ["Si", 0.3136, 0.8314, 0.9507], ["O", 0.5332, 0.4062, 0.6447], ["O", 0.0005, 0.4628, 0.9642], ["Si", 0.5275, 0.2059, 0.7957], ["O", 0.4731, 0.8337, 0.6577], ["O", 0.3111, 0.1117, 0.6043], ["O", 0.6445, 0.1732, 0.7845], ["O", 0.3582, 0.2001, 0.9636], ["O", 0.7033, 0.3079, 0.9659], ["O", 0.8045, 0.6866, 0.8729], ["O", 0.2492, 0.3639, 0.6039], ["Si", 0.0814, 0.5675, 0.8036], ["O", 0.1139, 0.4164, 0.8576], ["O", 0.3124, 0.7463, 0.7033], ["Si", 0.6357, 0.4197, 0.6212], ["O", 0.7043, 0.8266, 0.6052], ["O", 0.959, 0.9062, 0.6975], ["O", 0.9173, 0.7788, 0.7584], ["O", 0.0729, 0.1158, 0.7363], ["O", 0.0309, 0.6672, 0.7881], ["O", 0.1693, 0.1729, 0.6923], ["Si", 0.754, 0.3754, 0.889], ["Si", 0.0036, 0.0642, 0.7047], ["O", 0.5887, 0.3998, 0.9338], ["O", 0.0551, 0.8233, 0.8962], ["O", 0.6498, 0.4283, 0.8775], ["O", 0.4663, 0.9652, 0.9607], ["O", 0.4944, 0.5519, 0.7891], ["O", 0.2471, 0.6348, 0.8018], ["O", 0.3432, 0.3522, 0.7334], ["O", 0.3866, 0.1284, 0.7757], ["O", 0.5403, 0.5915, 0.8888], ["O", 0.99, 0.1563, 0.8354], ["Ba", 0.1596, 0.1896, 0.6375], ["O", 0.5807, 0.2705, 0.6033], ["Si", 0.8341, 0.8102, 0.782], ["Si", 0.7403, 0.4388, 0.9466], ["Si", 0.4119, 0.8129, 0.7303], ["O", 0.7844, 0.4362, 0.631], ["O", 0.5858, 0.5348, 0.8382], ["O", 0.9921, 0.2943, 0.9218], ["Si", 0.9029, 0.3869, 0.6224], ["Ba", 0.0903, 0.1062, 0.928], ["O", 0.1833, 0.8868, 0.7614], ["Ba", 0.6921, 0.0967, 0.9279], ["O", 0.4721, 0.1371, 0.8251], ["O", 0.0298, 0.6362, 0.7342], ["O", 0.8018, 0.5888, 0.9619], ["O", 0.9549, 0.355, 0.6501]]}, "structure_after_r2scan": {"lattice_angstrom": [[9.567, 5.524, 0.0], [-9.567, 5.524, 0.0], [0.0, 0.0, 49.45]], "sites_fractional": [["Ga", 0.0041, 0.5042, 0.568], ["Ga", 0.165, 0.8348, 0.5594], ["Ga", 0.9991, 0.0052, 0.5677], ["Ga", 0.1818, 0.3443, 0.57], ["Ga", 0.3361, 0.6695, 0.5694], ["Ga", 0.3267, 0.1622, 0.5668], ["Ga", 0.5099, 0.5011, 0.5661], ["Ga", 0.6718, 0.8373, 0.5677], ["Ga", 0.4998, 0.9965, 0.5667], ["Ga", 0.6577, 0.3259, 0.5656], ["Ga", 0.8287, 0.6651, 0.5697], ["Ga", 0.8375, 0.1822, 0.5694], ["N", 0.1676, 0.6683, 0.5538], ["N", 0.3348, 0.0001, 0.5529], ["N", 0.1652, 0.1678, 0.5548], ["N", 0.3447, 0.5086, 0.5544], ["N", 0.5046, 0.8348, 0.5548], ["N", 0.4931, 0.3274, 0.5534], ["N", 0.6721, 0.6731, 0.5534], ["N", 0.8347, 0.011, 0.5556], ["N", 0.6659, 0.1655, 0.5541], ["N", 0.8294, 0.4977, 0.5561], ["N", 0.998, 0.8365, 0.554], ["N", 0.0099, 0.34, 0.5555], ["Ga", 0.1671, 0.6647, 0.5143], ["Ga", 0.3355, 0.0019, 0.5137], ["Ga", 0.1661, 0.1673, 0.5154], ["Ga", 0.3348, 0.5011, 0.5155], ["Ga", 0.5007, 0.8328, 0.5154], ["Ga", 0.4987, 0.3329, 0.5143], ["Ga", 0.6674, 0.6679, 0.5148], ["Ga", 0.8329, 0.002, 0.5158], ["Ga", 0.6673, 0.1662, 0.5149], ["Ga", 0.8331, 0.5005, 0.5158], ["Ga", 0.9973, 0.8338, 0.5144], ["Ga", 0.0019, 0.3336, 0.5159], ["N", 0.0, 0.5, 0.5019], ["N", 0.1667, 0.8333, 0.5019], ["N", 0.0, 0.0, 0.5019], ["N", 0.1667, 0.3333, 0.5019], ["N", 0.3333, 0.6667, 0.5019], ["N", 0.3333, 0.1667, 0.5019], ["N", 0.5, 0.5, 0.5019], ["N", 0.6667, 0.8333, 0.5019], ["N", 0.5, 0.0, 0.5019], ["N", 0.6667, 0.3333, 0.5019], ["N", 0.8333, 0.6667, 0.5019], ["N", 0.8333, 0.1667, 0.5019], ["Ga", 0.0, 0.5, 0.4624], ["Ga", 0.1667, 0.8333, 0.4624], ["Ga", 0.0, 0.0, 0.4624], ["Ga", 0.1667, 0.3333, 0.4624], ["Ga", 0.3333, 0.6667, 0.4624], ["Ga", 0.3333, 0.1667, 0.4624], ["Ga", 0.5, 0.5, 0.4624], ["Ga", 0.6667, 0.8333, 0.4624], ["Ga", 0.5, 0.0, 0.4624], ["Ga", 0.6667, 0.3333, 0.4624], ["Ga", 0.8333, 0.6667, 0.4624], ["Ga", 0.8333, 0.1667, 0.4624], ["N", 0.1667, 0.6667, 0.4494], ["N", 0.3333, 1.0, 0.4494], ["N", 0.1667, 0.1667, 0.4494], ["N", 0.3333, 0.5, 0.4494], ["N", 0.5, 0.8333, 0.4494], ["N", 0.5, 0.3333, 0.4494], ["N", 0.6667, 0.6667, 0.4494], ["N", 0.8333, 1.0, 0.4494], ["N", 0.6667, 0.1667, 0.4494], ["N", 0.8333, 0.5, 0.4494], ["N", 0.0, 0.8333, 0.4494], ["N", 1.0, 0.3333, 0.4494], ["Ga", 0.1667, 0.6667, 0.4098], ["Ga", 0.3333, 1.0, 0.4098], ["Ga", 0.1667, 0.1667, 0.4098], ["Ga", 0.3333, 0.5, 0.4098], ["Ga", 0.5, 0.8333, 0.4098], ["Ga", 0.5, 0.3333, 0.4098], ["Ga", 0.6667, 0.6667, 0.4098], ["Ga", 0.8333, 1.0, 0.4098], ["Ga", 0.6667, 0.1667, 0.4098], ["Ga", 0.8333, 0.5, 0.4098], ["Ga", 0.0, 0.8333, 0.4098], ["Ga", 1.0, 0.3333, 0.4098], ["N", 0.0, 0.5, 0.3969], ["N", 0.1667, 0.8333, 0.3969], ["N", 0.0, 0.0, 0.3969], ["N", 0.1667, 0.3333, 0.3969], ["N", 0.3333, 0.6667, 0.3969], ["N", 0.3333, 0.1667, 0.3969], ["N", 0.5, 0.5, 0.3969], ["N", 0.6667, 0.8333, 0.3969], ["N", 0.5, 0.0, 0.3969], ["N", 0.6667, 0.3333, 0.3969], ["N", 0.8333, 0.6667, 0.3969], ["N", 0.8333, 0.1667, 0.3969], ["Ga", 0.0, 0.5, 0.3573], ["Ga", 0.1667, 0.8333, 0.3573], ["Ga", 0.0, 0.0, 0.3573], ["Ga", 0.1667, 0.3333, 0.3573], ["Ga", 0.3333, 0.6667, 0.3573], ["Ga", 0.3333, 0.1667, 0.3573], ["Ga", 0.5, 0.5, 0.3573], ["Ga", 0.6667, 0.8333, 0.3573], ["Ga", 0.5, 0.0, 0.3573], ["Ga", 0.6667, 0.3333, 0.3573], ["Ga", 0.8333, 0.6667, 0.3573], ["Ga", 0.8333, 0.1667, 0.3573], ["N", 0.1667, 0.6667, 0.3444], ["N", 0.3333, 1.0, 0.3444], ["N", 0.1667, 0.1667, 0.3444], ["N", 0.3333, 0.5, 0.3444], ["N", 0.5, 0.8333, 0.3444], ["N", 0.5, 0.3333, 0.3444], ["N", 0.6667, 0.6667, 0.3444], ["N", 0.8333, 1.0, 0.3444], ["N", 0.6667, 0.1667, 0.3444], ["N", 0.8333, 0.5, 0.3444], ["N", 0.0, 0.8333, 0.3444], ["N", 1.0, 0.3333, 0.3444], ["H", 0.3333, 1.0, 0.3237], ["H", 0.1667, 0.1667, 0.3237], ["H", 0.3333, 0.5, 0.3237], ["H", 0.5, 0.8333, 0.3237], ["H", 0.6667, 0.6667, 0.3237], ["H", 0.6667, 0.1667, 0.3237], ["H", 0.8333, 0.5, 0.3237], ["H", 0.0, 0.8333, 0.3237], ["H", 1.0, 0.3333, 0.3237], ["Ga", 0.0012, 0.4976, 0.0005], ["Ga", 0.1656, 0.8325, 0.0008], ["Ga", 0.9749, 0.9816, 0.0003], ["Ga", 0.1631, 0.3292, 0.0006], ["Ga", 0.332, 0.6654, 0.9976], ["Ga", 0.3343, 0.1659, 0.9995], ["Ga", 0.494, 0.4963, 0.0007], ["Ga", 0.686, 0.8392, 0.001], ["Ga", 0.4974, 0.995, 0.9986], ["Ga", 0.6689, 0.3278, 0.0013], ["Ga", 0.8291, 0.6565, 0.9981], ["Ga", 0.8346, 0.1683, 0.003], ["N", 0.1682, 0.6661, 0.0128], ["N", 0.3348, 0.0004, 0.0129], ["N", 0.158, 0.1551, 0.0108], ["N", 0.329, 0.4992, 0.0127], ["N", 0.5061, 0.8299, 0.0107], ["N", 0.5017, 0.3328, 0.013], ["N", 0.6652, 0.661, 0.0123], ["N", 0.8324, 0.0061, 0.0169], ["N", 0.6614, 0.1586, 0.0132], ["N", 0.8345, 0.4966, 0.0135], ["N", 0.9946, 0.8249, 0.0121], ["N", 0.0014, 0.3337, 0.015], ["Ga", 0.167, 0.6661, 0.0522], ["Ga", 0.3342, 0.0007, 0.0523], ["Ga", 0.1649, 0.1646, 0.0516], ["Ga", 0.3324, 0.5007, 0.0522], ["Ga", 0.5009, 0.8329, 0.0514], ["Ga", 0.5005, 0.3334, 0.0524], ["Ga", 0.6668, 0.6656, 0.0522], ["Ga", 0.8334, 0.001, 0.0546], ["Ga", 0.6654, 0.165, 0.0527], ["Ga", 0.834, 0.5001, 0.0525], ["Ga", 0.9991, 0.8318, 0.0521], ["Ga", 0.0005, 0.3339, 0.0533], ["N", 0.0, 0.5, 0.0655], ["N", 0.1667, 0.8333, 0.0655], ["N", 0.0, 0.0, 0.0655], ["N", 0.1667, 0.3333, 0.0655], ["N", 0.3333, 0.6667, 0.0655], ["N", 0.3333, 0.1667, 0.0655], ["N", 0.5, 0.5, 0.0655], ["N", 0.6667, 0.8333, 0.0655], ["N", 0.5, 0.0, 0.0655], ["N", 0.6667, 0.3333, 0.0655], ["N", 0.8333, 0.6667, 0.0655], ["N", 0.8333, 0.1667, 0.0655], ["Ga", 0.0, 0.5, 0.105], ["Ga", 0.1667, 0.8333, 0.105], ["Ga", 0.0, 0.0, 0.105], ["Ga", 0.1667, 0.3333, 0.105], ["Ga", 0.3333, 0.6667, 0.105], ["Ga", 0.3333, 0.1667, 0.105], ["Ga", 0.5, 0.5, 0.105], ["Ga", 0.6667, 0.8333, 0.105], ["Ga", 0.5, 0.0, 0.105], ["Ga", 0.6667, 0.3333, 0.105], ["Ga", 0.8333, 0.6667, 0.105], ["Ga", 0.8333, 0.1667, 0.105], ["N", 0.1667, 0.6667, 0.118], ["N", 0.3333, 1.0, 0.118], ["N", 0.1667, 0.1667, 0.118], ["N", 0.3333, 0.5, 0.118], ["N", 0.5, 0.8333, 0.118], ["N", 0.5, 0.3333, 0.118], ["N", 0.6667, 0.6667, 0.118], ["N", 0.8333, 1.0, 0.118], ["N", 0.6667, 0.1667, 0.118], ["N", 0.8333, 0.5, 0.118], ["N", 0.0, 0.8333, 0.118], ["N", 1.0, 0.3333, 0.118], ["Ga", 0.1667, 0.6667, 0.1576], ["Ga", 0.3333, 1.0, 0.1576], ["Ga", 0.1667, 0.1667, 0.1576], ["Ga", 0.3333, 0.5, 0.1576], ["Ga", 0.5, 0.8333, 0.1576], ["Ga", 0.5, 0.3333, 0.1576], ["Ga", 0.6667, 0.6667, 0.1576], ["Ga", 0.8333, 1.0, 0.1576], ["Ga", 0.6667, 0.1667, 0.1576], ["Ga", 0.8333, 0.5, 0.1576], ["Ga", 0.0, 0.8333, 0.1576], ["Ga", 1.0, 0.3333, 0.1576], ["N", 0.0, 0.5, 0.1705], ["N", 0.1667, 0.8333, 0.1705], ["N", 0.0, 0.0, 0.1705], ["N", 0.1667, 0.3333, 0.1705], ["N", 0.3333, 0.6667, 0.1705], ["N", 0.3333, 0.1667, 0.1705], ["N", 0.5, 0.5, 0.1705], ["N", 0.6667, 0.8333, 0.1705], ["N", 0.5, 0.0, 0.1705], ["N", 0.6667, 0.3333, 0.1705], ["N", 0.8333, 0.6667, 0.1705], ["N", 0.8333, 0.1667, 0.1705], ["Ga", 0.0, 0.5, 0.2101], ["Ga", 0.1667, 0.8333, 0.2101], ["Ga", 0.0, 0.0, 0.2101], ["Ga", 0.1667, 0.3333, 0.2101], ["Ga", 0.3333, 0.6667, 0.2101], ["Ga", 0.3333, 0.1667, 0.2101], ["Ga", 0.5, 0.5, 0.2101], ["Ga", 0.6667, 0.8333, 0.2101], ["Ga", 0.5, 0.0, 0.2101], ["Ga", 0.6667, 0.3333, 0.2101], ["Ga", 0.8333, 0.6667, 0.2101], ["Ga", 0.8333, 0.1667, 0.2101], ["N", 0.1667, 0.6667, 0.223], ["N", 0.3333, 1.0, 0.223], ["N", 0.1667, 0.1667, 0.223], ["N", 0.3333, 0.5, 0.223], ["N", 0.5, 0.8333, 0.223], ["N", 0.5, 0.3333, 0.223], ["N", 0.6667, 0.6667, 0.223], ["N", 0.8333, 1.0, 0.223], ["N", 0.6667, 0.1667, 0.223], ["N", 0.8333, 0.5, 0.223], ["N", 0.0, 0.8333, 0.223], ["N", 1.0, 0.3333, 0.223], ["H", 0.3333, 1.0, 0.2437], ["H", 0.1667, 0.1667, 0.2437], ["H", 0.3333, 0.5, 0.2437], ["H", 0.5, 0.8333, 0.2437], ["H", 0.6667, 0.6667, 0.2437], ["H", 0.6667, 0.1667, 0.2437], ["H", 0.8333, 0.5, 0.2437], ["H", 0.0, 0.8333, 0.2437], ["H", 1.0, 0.3333, 0.2437], ["Si", 0.1352, 0.2849, 0.852], ["Ba", 0.2622, 0.4953, 0.9093], ["O", 0.0237, 0.7653, 0.6651], ["O", 0.0138, 0.5215, 0.6046], ["O", 0.8825, 0.7288, 0.6045], ["O", 0.7099, 0.2657, 0.7009], ["Si", 0.6116, 0.5324, 0.8058], ["O", 0.8275, 0.8782, 0.9728], ["O", 0.9819, 0.9365, 0.8554], ["O", 0.074, 0.6218, 0.8345], ["O", 0.7741, 0.6457, 0.6902], ["O", 0.4611, 0.4867, 0.9636], ["Si", 0.9076, 0.9915, 0.8328], ["Si", 0.9951, 0.324, 0.9535], ["Si", 0.1924, 0.8152, 0.8919], ["O", 0.2765, 0.9228, 0.8686], ["O", 0.1403, 0.3283, 0.9635], ["O", 0.8196, 0.4518, 0.9176], ["Ba", 0.1843, 0.907, 0.8201], ["Ba", 0.5991, 0.6478, 0.7315], ["O", 0.8678, 0.9135, 0.9052], ["Ba", 0.2365, 0.3905, 0.7829], ["O", 0.7679, 0.6647, 0.7996], ["Si", 0.6377, 0.5787, 0.8693], ["O", 0.9501, 0.9378, 0.8047], ["O", 0.7331, 0.8515, 0.7699], ["Si", 0.8503, 0.8456, 0.6165], ["Si", 0.0512, 0.7447, 0.7579], ["Ba", 0.5229, 0.3053, 0.6894], ["O", 0.4479, 0.1122, 0.6486], ["Si", 0.2303, 0.2093, 0.723], ["O", 0.7482, 0.9477, 0.8344], ["Ba", 0.4787, 0.6168, 0.6322], ["O", 0.3311, 0.6855, 0.6048], ["O", 0.1376, 0.6467, 0.8854], ["O", 0.5701, 0.8834, 0.7103], ["O", 0.9925, 0.4055, 0.7991], ["O", 0.15, 0.2285, 0.8808], ["O", 0.6704, 0.222, 0.8856], ["Si", 0.462, 0.771, 0.6858], ["O", 0.468, 0.6307, 0.6859], ["O", 0.2973, 0.1044, 0.7239], ["O", 0.8859, 0.4478, 0.8671], ["O", 0.6206, 0.5176, 0.5975], ["Ba", 0.7435, 0.1435, 0.7394], ["O", 0.5997, 0.3796, 0.8015], ["O", 0.886, 0.1192, 0.6991], ["O", 0.3254, 0.6966, 0.9598], ["O", 0.8387, 0.8408, 0.6493], ["O", 0.4245, 0.7412, 0.7532], ["Ba", 0.2384, 0.7942, 0.6371], ["Ba", 0.7839, 0.2189, 0.8298], ["O", 0.8649, 0.177, 0.9662], ["Ba", 0.9363, 0.5181, 0.6909], ["O", 0.4789, 0.0006, 0.6035], ["O", 0.4386, 0.9848, 0.7384], ["Ba", 0.5187, 0.789, 0.8021], ["Si", 0.4307, 0.3484, 0.9457], ["Si", 0.925, 0.847, 0.8835], ["O", 0.2955, 0.8401, 0.9182], ["O", 0.2661, 0.3267, 0.833], ["Si", 0.0526, 0.5333, 0.8615], ["Si", 0.8961, 0.7831, 0.6756], ["O", 0.9785, 0.9985, 0.6057], ["Ba", 0.6791, 0.7067, 0.9336], ["O", 0.3364, 0.3195, 0.9196], ["Si", 0.4505, 0.1179, 0.6166], ["O", 0.8268, 0.2456, 0.6042], ["Ba", 0.7135, 0.1067, 0.6611], ["Ba", 0.3874, 0.217, 0.8683], ["O", 0.1869, 0.8441, 0.9642], ["Si", 0.3317, 0.0347, 0.7495], ["Si", 0.3162, 0.8359, 0.951], ["O", 0.5218, 0.4018, 0.6439], ["O", 0.9978, 0.4645, 0.9639], ["Si", 0.5225, 0.2074, 0.7966], ["O", 0.4815, 0.8422, 0.6572], ["O", 0.3079, 0.1056, 0.6034], ["O", 0.6381, 0.1685, 0.787], ["O", 0.3587, 0.2036, 0.963], ["O", 0.7021, 0.3119, 0.965], ["O", 0.8026, 0.6932, 0.8746], ["O", 0.2478, 0.3602, 0.6037], ["Si", 0.0907, 0.5699, 0.8032], ["O", 0.1064, 0.4204, 0.8592], ["O", 0.3235, 0.759, 0.7028], ["Si", 0.6281, 0.4179, 0.6209], ["O", 0.7031, 0.8288, 0.6047], ["O", 0.9521, 0.9173, 0.6971], ["O", 0.9326, 0.7923, 0.7596], ["O", 0.0707, 0.125, 0.7364], ["O", 0.0479, 0.6747, 0.7873], ["O", 0.1615, 0.1829, 0.6919], ["Si", 0.7531, 0.3881, 0.8878], ["Si", 0.9976, 0.0746, 0.7051], ["O", 0.5876, 0.4047, 0.9333], ["O", 0.0532, 0.8323, 0.898], ["O", 0.6433, 0.4352, 0.8767], ["O", 0.4698, 0.9691, 0.9605], ["O", 0.5026, 0.5491, 0.7873], ["O", 0.2536, 0.6228, 0.8007], ["O", 0.3414, 0.3601, 0.7324], ["O", 0.4007, 0.1549, 0.7725], ["O", 0.5364, 0.6015, 0.8888], ["O", 0.9953, 0.1642, 0.8351], ["Ba", 0.1741, 0.1877, 0.6373], ["O", 0.5756, 0.2694, 0.6031], ["Si", 0.8417, 0.8145, 0.7829], ["Si", 0.7397, 0.4438, 0.9459], ["Si", 0.424, 0.8341, 0.7294], ["O", 0.7778, 0.4374, 0.6307], ["O", 0.5899, 0.5574, 0.838], ["O", 0.9849, 0.2962, 0.9217], ["Si", 0.8991, 0.3912, 0.6225], ["Ba", 0.0908, 0.1094, 0.9284], ["O", 0.1983, 0.9005, 0.7623], ["Ba", 0.6957, 0.1003, 0.9252], ["O", 0.4436, 0.1283, 0.8238], ["O", 0.0434, 0.6537, 0.7334], ["O", 0.8013, 0.593, 0.9616], ["O", 0.951, 0.3631, 0.6505]]}, "definitions": "The barrier for holes is the channel's valence edge less the insulator's, and that for electrons is the insulator's conduction edge less the channel's. By our own rule, the glass's valence edge passes over one filled level for every 20 anions, which in oxides usually puts it 0.2 to 0.7 eV under the highest, and with nitrogen can put it further. Its conduction edge passes over up to as many empty levels that are spread over fewer than ten atoms.", "run_times": ["r²SCAN and HSE06 on the channel's crystal (4 atoms): 11 s on 16 vCPUs (Intel Xeon).", "melt, quench and vibrations of the glass with PET-MAD, 6 runs (104 atoms): 977 to 2,021 s each on 4 vCPUs (AMD EPYC, Intel Xeon).", "r²SCAN relaxation of the glass in the DFT code, 6 runs (104 atoms): 149 to 1,485 s each on 16 vCPUs (AMD EPYC, Intel Xeon).", "levels of the glass in the DFT code, once with HSE06 and twice with dielectric-dependent PBE0, 6 runs (104 atoms): 160 to 282 s each on 16 vCPUs (AMD EPYC).", "melt and quench of the insulator on the channel with PET-MAD, 10 runs (289 atoms): 1,149 to 2,038 s each on 16 vCPUs (AMD EPYC).", "r²SCAN relaxation of the stack in the DFT code, 10 runs (379 atoms): 399 to 602 s each on 16 vCPUs (AMD EPYC)."]}